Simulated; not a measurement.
{"formula": "TiCrFeAl", "space_group": "F-43m", "property": "Bader charges", "method": {"name": "r²SCAN, with Bader's analysis of the density", "program": "our DFT code", "known_error": "In our tests on over 100 crystals, our DFT code's and VASP's mean charges of an element differed by 0.01 e in the median, and by about 0.3 e at most, in perchlorates, where our DFT code's match a calculation with all the electrons."}, "notes": ["A Bader charge is not an oxidation state: in a salt it's usually smaller, and in an alloy it also counts how the atoms share the space.", "Our own script averages the atoms' charges, and gives any maximum of the density on a bond between two like atoms of a non-metal or metalloid to those atoms.", "The remaining notes are on the crystal's structure and ground state.", "r²SCAN puts the magnetic metals Cr, Fe and Co too low in energy beside many of their compounds, so one that has been made can seem unstable, most of all where that element is among its competing phases.", "In an intermetallic compound, boride, carbide or silicide of a transition metal, the gap in r²SCAN can be too wide as well as too narrow.", "r²SCAN can choose the wrong magnetic order, or give one to a crystal that really has none."], "values": {"mean_charges_e": {"Ti": 1.17, "Cr": -0.4, "Fe": -1.71, "Al": 0.94}, "mean_basin_volumes_Å3": {"Ti": 10.1, "Cr": 15.0, "Fe": 18.4, "Al": 9.6}}, "structure": {"cell": {"a": 5.968}, "sites": [["Ti", "4a", 0, 0, 0], ["Cr", "4c", 0.25, 0.25, 0.25], ["Fe", "4d", 0.75, 0.75, 0.75], ["Al", "4b", 0.5, 0.5, 0.5]], "relaxed_in": "r²SCAN", "starting_structure": "a calculated one from the Open Quantum Materials Database"}, "ground_state": {"method": "r²SCAN", "program": "our DFT code", "energy_above_hull_meV_per_atom": 4, "magnetic_order": "ferromagnetic"}, "run_times": {"this_property": ["Our DFT code, r²SCAN single point with Bader charges (4 atoms, 9×9×9 k-mesh, spin-polarised): 21 s on 4 vCPUs (AMD EPYC)."]}}